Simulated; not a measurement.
{"material": "amorphous HfAl₂O₅", "defect": "F in place of O", "method": "These results are calculated by density functional theory, in the hybrid HSE06 unless a key names another functional. The film is modelled by 6 periodic cells, with no surface, which were chosen from 8 for a low energy and a wide gap. First the learned potential PET-MAD-S 1.6 quenched them from the melt at about 70 K/ps, with springs to keep hot anions from pairing. r²SCAN then aged each by keeping whichever of over 100 local disturbances lowered it, and r²SCAN+rVV10 relaxed it to zero stress. Plain r²SCAN then relaxed its atoms once more. Each site is a random O atom of a cell. The film only relaxes about the defect, and isn't melted or annealed with it, so an impurity that was there during growth may be bonded otherwise. Our plane-wave PAW DFT code relaxed each charge at fixed volume and spin, first in r²SCAN (500 eV) from distorted starts and from the neighbouring charges' structures, and then in HSE06 (450 eV) from the best of those, at the k-point (¼, ¼, ¼), with Γ too for the band edges. Spin–orbit coupling and zero-point motion are left out. Charged cells have Kumagai and Oba's correction, and vertical levels that of Gake et al., both in our own code, with the film's dielectric constants from perturbation theory in r²SCAN, at Γ in one to three of its cells.", "known_error": "In our tests, mostly on vacancies, H and main-group guests in oxides and nitrides, a site's thermodynamic level in HSE06 moved by 0.05 eV in VASP at the same structures (root mean square), by 0.2 in a cell four times as large, and by 0.2 with 60% more starts, which moved a mean of six sites by 0.1. Most hardly moved, and a few by 1 eV or more. Those starts moved HSE06's vertical levels by 0.4 eV, and formation energies in both HSE06 and r²SCAN by 0.2, apart from two sites in Si₃N₄. Where we compared them, HSE06's gaps of such cells lay from about 1.5 eV under measured ones (SiO₂ and AlN) to about 1 over (Nb₂O₅), so whether a level near an edge is in a real film's gap isn't settled.", "check_against_measurements": "In HSE06, eleven vertical levels in amorphous oxides were 0.9 eV from measured absorption, photoemission and detrapping energies (root mean square), which misses our bar of 0.6, though an absorption also has the attraction that these leave out. The error in a change was 1.2 eV, against 2.1 for predicting none. HSE06's thermodynamic levels in two silicate glasses failed against redox potentials in melts: under 80% of pairs were in order, and changes were worse than predicting none. A melt compensates each charge and these cells don't, and the errors follow the defect's charge, by about 1 eV for each unit.", "definitions": "A level is the Fermi level at which two relaxed charges are equal in energy, whatever barrier lies between them. A vertical level keeps the atoms of its first charge, and has no attraction between electron and hole. Each method's edges are its own highest filled and lowest empty levels of the same cell with nothing added. They can be tail states, and they and the film's own traps can lie on the miscoordinated atoms that a fast quench leaves. U is the level at which a charge gains an electron less that at which it loses one. It is given only at sites where every carrier is on or beside the defect, so its mean needn't be the difference of the mean levels. A carrier counts as spread if under about half of it lies in a sphere of 15 atoms' volume. So small a cell can't hold a shallow, hydrogen-like state. A state with no unpaired electron is spin-restricted. Each method has its own state of each charge, which is the lowest that it found, except that one with a spread carrier has to be 0.7 eV lower to count, and one with a carrier trapped elsewhere 0.5 eV. Charges that weren't tried can be lower, as the film itself can trap further carriers. A bond is any contact within 0.45 Å of the covalent radii's sum that no third atom bridges at over 80°. Formation energies have the Fermi level at the method's own valence edge, and exchange atoms with F₂ molecules and O₂ molecules. They leave out what the glass itself gained, where undoing the defect shows a gain. An atom's spin or share is that in its Voronoi cell.", "charges_tried": ["+1", "0", "−1"], "site": "4 of 6", "place_angstrom": [1.91, 2.19, 1.54], "bonds_of_the_O_that_was_there_in_r2scan": "Al at 1.85, Hf at 2.00, Hf at 2.13 Å", "the_host_cells_atoms_by_number_of_bonds_in_r2scan": {"Al": {"4": 11, "5": 14, "6": 3}, "Hf": {"5": 1, "6": 5, "7": 7, "8": 1}, "O": {"3": 56, "4": 14}}, "structure_before_relaxing_made_from_the_r2scan_host": {"lattice_angstrom": [[10.934, -0.14, -0.253], [-0.141, 10.723, 0.307], [-0.256, 0.307, 10.741]], "positions_angstrom": {"Al1": [0.9, 2.64, 5.91], "Al2": [6.84, 1.38, 4.79], "Al3": [3.0, 7.56, 7.32], "Al4": [10.13, 5.94, 3.9], "Al5": [8.46, 6.09, 8.1], "Al6": [3.9, 10.09, 0.85], "Al7": [1.89, 6.0, 2.63], "Al8": [7.35, 5.9, 5.12], "Al9": [3.39, 3.3, 1.44], "Al10": [8.33, 7.01, 1.86], "Al11": [2.04, 9.38, 3.43], "Al12": [5.08, 3.22, 9.23], "Al13": [4.95, 5.26, 10.71], "Al14": [5.94, 6.22, 2.27], "Al15": [8.97, 0.22, 1.01], "Al16": [9.82, 8.04, 5.86], "Al17": [10.55, 1.04, 7.69], "Al18": [1.89, 9.73, 9.58], "Al19": [10.2, 8.96, 8.16], "Al20": [4.28, 7.53, 0.59], "Al21": [4.8, 0.83, 2.6], "Al22": [3.01, 4.69, 5.43], "Al23": [5.06, 3.91, 3.64], "Al24": [5.84, 6.25, 7.98], "Al25": [6.7, 0.94, -0.03], "Al26": [0.56, 5.75, 6.93], "Al27": [4.24, 2.04, 6.36], "Al28": [8.37, 3.32, 3.87], "Hf29": [4.0, 7.22, 4.4], "Hf30": [5.2, 9.39, 6.72], "Hf31": [0.33, 3.38, 2.32], "Hf32": [2.12, 2.41, 9.11], "Hf33": [7.44, 0.82, 7.65], "Hf34": [1.56, 6.05, 10.22], "Hf35": [10.25, 0.5, 3.95], "Hf36": [8.27, 3.82, 0.59], "Hf37": [10.69, 8.16, 0.79], "Hf38": [6.69, 8.68, 10.14], "Hf39": [0.94, 0.61, 0.81], "Hf40": [10.09, 3.58, 8.93], "Hf41": [7.44, 9.19, 4.22], "Hf42": [1.86, 10.45, 6.56], "O43": [3.47, 10.21, 2.67], "O44": [1.66, 6.58, 8.1], "O45": [9.22, 10.41, 8.23], "O46": [0.13, 1.85, 9.86], "O47": [1.21, 11.11, 8.51], "O48": [4.93, 4.64, 1.82], "O49": [6.63, 3.05, 3.89], "O50": [6.11, 0.31, 3.58], "O51": [8.25, 7.4, 5.01], "O52": [1.39, 4.44, 6.02], "O53": [7.1, 5.65, 6.84], "O54": [1.16, 10.37, 4.58], "O55": [6.97, 10.4, 6.09], "O56": [7.01, 7.81, 2.64], "O57": [2.44, 1.8, 5.98], "O58": [3.19, 5.27, 3.77], "O59": [5.22, 0.73, 0.87], "O60": [6.11, 3.84, 10.69], "O61": [9.22, 3.45, 2.39], "O62": [10.06, 10.07, 0.39], "O63": [6.19, 1.78, 9.06], "O64": [8.75, 7.68, 0.3], "O65": [9.27, 7.61, 7.56], "O66": [0.29, 8.8, 9.83], "O67": [1.02, 6.71, 1.07], "O68": [3.43, 6.35, 10.47], "O69": [-0.01, 1.0, 6.14], "O70": [8.74, 4.92, 4.53], "O71": [2.76, 9.15, 8.17], "O72": [6.19, 1.91, 6.39], "O73": [0.29, 9.06, 6.97], "O74": [4.41, 7.23, 2.35], "O75": [7.53, 10.19, 0.2], "O76": [0.53, 2.8, 7.7], "O77": [6.3, 9.81, 8.47], "O78": [2.5, 0.6, 10.35], "O79": [4.18, 0.24, 6.24], "O80": [8.42, 4.79, 9.39], "O81": [3.49, 6.19, 6.14], "O82": [5.21, 9.02, 0.2], "O83": [3.61, 3.36, 10.44], "O84": [7.11, 7.07, 8.9], "O85": [5.04, 4.98, 8.83], "O86": [10.49, 1.15, 1.88], "O87": [10.36, 3.62, 0.23], "O88": [-0.1, 6.77, 5.61], "O89": [3.15, 8.67, 5.77], "O90": [0.32, 2.59, 4.22], "O91": [8.98, 2.14, 7.96], "O92": [8.61, 1.71, 4.59], "O93": [10.08, 5.15, 7.61], "O94": [7.62, 5.42, 1.79], "O95": [0.99, 9.52, 2.05], "O96": [8.11, 1.76, 0.65], "O97": [5.64, 8.34, 5.02], "O98": [4.2, 2.47, 2.83], "O99": [4.32, 3.54, 5.32], "O100": [2.15, 4.62, 1.44], "O101": [9.31, 9.54, 5.07], "O102": [4.77, 7.62, 7.74], "O103": [9.88, 7.18, 2.62], "O104": [5.92, 6.62, 0.36], "O105": [5.86, 5.68, 4.08], "O106": [2.15, 7.62, 3.52], "O107": [1.23, 4.25, 9.55], "O108": [3.85, 2.57, 8.04], "O109": [8.52, 10.3, 2.91], "O110": [0.46, 5.19, 3.32], "O111": [2.63, 8.92, 11.02], "F112": [1.91, 2.19, 1.54]}}, "gap_in_hse06_ev": 5.54, "gap_in_r2scan_ev": 4.41, "levels": [{"charges": "+1/0", "above_valence_edge_in_hse06_ev": 4.58, "below_conduction_edge_in_hse06_ev": 0.95, "above_valence_edge_in_r2scan_ev": 3.71, "notes_on_hse06": ["Here a carrier lies mainly on the film's atoms beyond the defect's first neighbours at charge 0, in a trap that the film has anyway or that the defect made."]}, {"charges": "0/−1", "above_valence_edge_in_hse06_ev": 4.98, "below_conduction_edge_in_hse06_ev": 0.55, "above_valence_edge_in_r2scan_ev": 4.18, "notes_on_hse06": ["Here a carrier lies mainly on the film's atoms beyond the defect's first neighbours at charge 0, in a trap that the film has anyway or that the defect made."]}], "vertical_levels": [{"from_charge": "−1", "to_charge": "0", "above_valence_edge_in_hse06_ev": 2.53, "below_conduction_edge_in_hse06_ev": 3.01}], "states_in_hse06": [{"charge": "+1", "unpaired_electrons": 0, "lowest_of_the_charges_tried_at_fermi_levels": "below 4.58 eV", "formation_energy_in_hse06_ev": -3.35, "formation_energy_in_r2scan_ev": -2.49, "correction_included_in_hse06_ev": 0.13, "bonds_of_the_added_F": "Al at 2.08, Hf at 2.10, Hf at 2.26 Å", "unpaired_electrons_tried_in_either_method": [0], "starts": {"HSE06": 1, "r²SCAN": 7}, "largest_force_ev_per_angstrom": 0.039, "relaxed_positions_of_atoms_that_moved_over_0.15_angstrom": {"Al9": [3.56, 3.44, 1.43]}}, {"charge": "0", "unpaired_electrons": 1, "carriers": "some trapped elsewhere in the film", "lowest_of_the_charges_tried_at_fermi_levels": "above 4.58 eV and below 4.98 eV", "formation_energy_in_hse06_ev": 1.23, "formation_energy_in_r2scan_ev": 1.22, "bonds_of_the_added_F": "Al at 2.10, Hf at 2.13, Hf at 2.27 Å", "atoms_with_most_spin": [{"atom": "Hf34", "spin": 0.35, "from_the_added_atom_angstrom": 4.2, "bonds": "O at 1.95, O at 1.97, O at 2.05, O at 2.22, O at 2.40 Å"}, {"atom": "Hf37", "spin": 0.18, "from_the_added_atom_angstrom": 5.2, "bonds": "O at 2.03, O at 2.05, O at 2.07, O at 2.09, O at 2.14, O at 2.25 Å"}], "other_minima": [{"uncorrected_energy_over_this_in_hse06_ev": 0.18, "unpaired_electrons": 1}], "unpaired_electrons_tried_in_either_method": [1], "starts": {"HSE06": 3, "r²SCAN": 13}, "largest_force_ev_per_angstrom": 0.033, "relaxed_positions_of_atoms_that_moved_over_0.15_angstrom": {"Al9": [3.54, 3.42, 1.43], "Hf37": [10.72, 7.98, 0.67], "Hf39": [0.82, 0.44, 0.72], "O66": [0.31, 9.06, 9.84], "O67": [1.24, 6.72, 1.2], "O100": [2.09, 4.46, 1.53]}}, {"charge": "−1", "unpaired_electrons": 0, "carriers": "on or beside the defect", "lowest_of_the_charges_tried_at_fermi_levels": "above 4.98 eV", "formation_energy_in_hse06_ev": 6.21, "formation_energy_in_r2scan_ev": 5.4, "correction_included_in_hse06_ev": 0.07, "bonds_of_the_added_F": "Al at 2.05, Hf at 2.14, Hf at 2.29 Å", "other_minima": [{"uncorrected_energy_over_this_in_hse06_ev": -0.17, "unpaired_electrons": 0, "carriers": "some trapped elsewhere in the film"}, {"uncorrected_energy_over_this_in_hse06_ev": 0.11, "unpaired_electrons": 2, "carriers": "some trapped elsewhere in the film"}], "unpaired_electrons_tried_in_either_method": [0, 2], "starts": {"HSE06": 3, "r²SCAN": 17}, "largest_force_ev_per_angstrom": 0.028, "relaxed_positions_of_atoms_that_moved_over_0.15_angstrom": {"Al9": [3.06, 2.92, 1.31], "Al13": [4.84, 5.14, 10.8], "Al19": [10.34, 9.07, 8.12], "Hf31": [0.2, 3.36, 2.45], "Hf32": [2.11, 2.63, 9.38], "Hf34": [1.5, 6.39, 10.03], "O44": [1.67, 6.64, 7.95], "O47": [0.82, 10.7, 8.56], "O48": [5.11, 4.72, 1.9], "O66": [0.33, 8.47, 9.8], "O68": [3.34, 6.28, 10.58], "O73": [0.3, 8.99, 6.84], "O78": [2.52, 0.47, 10.21], "O83": [3.7, 3.58, 10.49], "O90": [0.15, 2.61, 4.36], "O98": [4.2, 2.44, 2.64], "O100": [2.0, 4.25, 1.78], "O107": [1.16, 4.5, 9.63], "F112": [1.84, 1.77, 2.5]}}]}